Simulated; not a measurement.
{"formula": "AgPSe3", "space_group": "C2/m", "property": "electronic permittivity and Born charges", "method": {"name": "HSE06 perturbation theory, with the ions held, on the structure from r²SCAN+rVV10", "program": "dft", "known_error": "In our tests of HSE06 on 19 crystals without moments, the electronic permittivity was typically 2% from the measured one, and at worst 35% too low."}, "notes": ["The indices and the reflectance, at normal incidence, hold well below the gap and above the vibrations, and the polarisability is by Clausius and Mossotti's relation. A single permittivity is a mean over directions, and the single index and the reflectance follow from the mean electronic permittivity. The principal indices are listed lowest first, and the birefringence is their spread.", "Tensors have x along a and y in the plane of a and b, and a Born tensor is that of the atom at its site's listed position, with a row for each direction of the field. An element's sites are numbered in the structure's order.", "The structure's stability wasn't tested in HSE06.", "The remaining notes are on the crystal's structure and ground state.", "r²SCAN+rVV10 puts Cu's and Ag's filled d levels too high, so such a compound's gap is typically 0.6 to 1.1 eV too narrow, and can close."], "caution": "Some of these results are doubtful; see the notes after them.", "structure": {"cell": {"a": 12.088, "b": 7.108, "c": 6.92, "beta": 127.87}, "sites": [["Ag", "4g", 0, 0.2142, 0], ["P", "4i", 0.1586, 0, 0.7263], ["Se", "4h", 0, 0.2378, 0.5], ["Se", "4i", 0.2187, 0, 0.0979], ["Se", "4i", 0.3235, 0, 0.6895]], "relaxed_in": "r²SCAN+rVV10", "starting_structure": "a calculated one, made by putting other elements into a structure from the Materials Project or the Crystallography Open Database and relaxing it with the learned potential PET-OMat"}, "values": {"electronic_permittivity": 8.72, "refractive_index": 2.95, "principal_refractive_indices": [2.792, 2.819, 3.227], "birefringence": 0.435, "reflectance_below_the_gap": 0.244, "electronic_polarisability_Å3_per_formula_unit": 20.2, "electronic_permittivity_tensor": [[8.75, 0, 1.15], [0, 7.8, 0], [1.15, 0, 9.61]], "born_charges_e": [{"site": "Ag", "mean": 1.36, "tensor": [[1.57, 0, 0.5], [0, 1.36, 0], [0.18, 0, 1.17]]}, {"site": "P", "mean": 2.26, "tensor": [[3.25, 0, 0.11], [0, 0.5, 0], [0.3, 0, 3.03]]}, {"site": "Se1", "mean": -0.42, "tensor": [[-0.79, 0, 0.16], [0, 0.26, 0], [0.06, 0, -0.72]]}, {"site": "Se2", "mean": -1.58, "tensor": [[-1.35, 0, -0.75], [0, -1.32, 0], [-0.16, 0, -2.08]]}, {"site": "Se3", "mean": -1.62, "tensor": [[-2.69, 0, -0.01], [0, -0.79, 0], [-0.37, 0, -1.39]]}]}, "ground_state": {"method": "r²SCAN+rVV10", "program": "dft", "energy_above_hull_meV_per_atom": 15, "magnetic_order": "none"}, "notes_on_the_results": {"notes": ["Where the gap without exact exchange is narrow or closed, as it is here, HSE06's electronic permittivity can be far off."]}, "run_times": {"this_property": ["HSE06 single point (10 atoms, 36 k-points): 16 s on 16 vCPUs (AMD EPYC).", "HSE06 DFPT permittivity and Born charges with their ground state (10 atoms, 36 k-points, further k-points of its own for the field's response): 6.5 min on 16 vCPUs (AMD EPYC).", "Together these used 1.8 vCPU-hours."]}}